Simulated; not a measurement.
{"formula": "La2ZnPtO6", "space_group": "P2_1/c", "property": "elastic stiffness", "method": {"name": "r²SCAN, from the stresses under strains of about 1% with the atoms relaxed, at 0 K", "program": "dft", "known_error": "In our tests of r²SCAN on semiconductors and insulators without moments, the bulk modulus was typically 6% from the measured one (167 crystals), and the shear modulus 4%, mostly too high (57)."}, "notes": ["The constants are the independent ones, in Voigt's notation, with x along a and y in the plane of a and b.", "The first three moduli are a polycrystal's, as Hill's means of Reuss's and Voigt's bounds, and they give the sound speeds and the Debye temperature. The hydrostatic bulk modulus is a single crystal's, in the limit of zero pressure. The minimum conductivity is Cahill's estimate of what vibrations alone would carry in the same solid fully disordered, at high temperature, and isn't the crystal's.", "An elastically stable crystal can still have unstable vibrations.", "The values leave out spin–orbit coupling.", "The remaining notes are on the crystal's structure and ground state.", "The gap of an oxide of Zn, Cd, In or tetravalent Sn in r²SCAN is often half the real one."], "values": {"bulk_modulus_GPa": 165, "shear_modulus_GPa": 54.6, "young_modulus_GPa": 148, "poisson_ratio": 0.35, "elastically_stable": true, "elastic_constants_GPa": {"C11": 243, "C12": 142, "C13": 139, "C22": 193, "C23": 127, "C33": 254, "C44": 70.0, "C55": 56.7, "C66": 61.0, "C15": -8.0, "C25": -5.3, "C35": 8.8, "C46": -5.7}, "density_g_per_cm3": 8.34, "hydrostatic_bulk_modulus_GPa": 163, "bulk_modulus_bounds_GPa": [163, 167], "shear_modulus_bounds_GPa": [52.9, 56.3], "universal_anisotropy_index": 0.35, "bulk_over_shear_modulus": 3.03, "young_moduli_along_x_y_z_GPa": [125, 97.6, 152], "linear_compressibilities_along_x_y_z_per_TPa": [1.39, 3.11, 1.62], "longitudinal_sound_speed_km_per_s": 5.34, "transverse_sound_speed_km_per_s": 2.56, "mean_sound_speed_km_per_s": 2.88, "debye_temperature_K": 368, "minimum_lattice_thermal_conductivity_W_per_m_K": 1.1}, "structure": {"cell": {"a": 5.591, "b": 5.7, "c": 9.703, "beta": 125.19}, "sites": [["La", "4e", 0.2607, 0.0494, 0.7495], ["Zn", "2a", 0, 0, 0], ["Pt", "2d", 0.5, 0, 0.5], ["O", "4e", 0.1648, 0.0213, 0.2525], ["O", "4e", 0.2553, 0.7037, 0.0464], ["O", "4e", 0.3462, 0.2106, 0.0475]], "relaxed_in": "r²SCAN", "starting_structure": "a calculated one from the Open Quantum Materials Database"}, "ground_state": {"method": "r²SCAN", "program": "dft", "energy_above_hull_meV_per_atom": 0, "magnetic_order": "none"}, "run_times": {"this_property": ["r²SCAN relaxation in a fixed cell for the elastic constants, 9 runs (20 atoms, 72 k-points): from 9 s (1 step) to 21 s (4 steps) on 16 vCPUs (AMD EPYC), summing to 2.6 min."]}}